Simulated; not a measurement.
{"formula": "Tl3PaGe2Te6", "space_group": "C2/m", "property": "orbital make-up of the electronic states", "method": {"name": "r²SCAN+rVV10, with Löwdin's projections of the states", "program": "our DFT code", "known_error": "In our tests on 61 crystals, our DFT code and VASP agreed within 0.05 eV on a centre and 1 point on a share nine times in ten, but another choice of orbitals often changes a share by 10 to 60% of itself, and typically moves a centre by 0.1 eV, or by 0.3 for an early metal's d and 0.7 for a metal's p."}, "notes": ["Our DFT code projects the states on free atoms' orbitals, made orthogonal by Löwdin's method, and our own script averages over energy, so counts and shares are approximate.", "A shell's centre is the mean energy of the middle 80% of its filled states, over all its element's atoms, and its marks are the means around their 10% and 90% points. Its count includes its share of the bonds, so a formally empty shell has one too.", "In reality the 5f states of Pa are much changed by spin–orbit coupling and by correlation, which are left out, so their figures are only a rough guide.", "The shares of the highest filled and the lowest empty state are means over any states that are degenerate with them. Those within 0.3 eV can differ, since a flatter band nearby can outweigh that state.", "The rest of the states lies in shells that aren't named, such as most elements' outer s, or in no orbital, as between the atoms. Most metals' empty p shells aren't projected on, so their neighbours' counts and shares take in part of that weight.", "The d shell of Pa is wide enough to take in part of the neighbours' states, so its weight in the filled states can be too high.", "These states are calculated without spin–orbit coupling, which would split Te 5p and Tl 6p.", "The remaining notes are on the crystal's structure and ground state.", "Few compounds of Pa have been made, so a missing competing phase is likelier than usual.", "Without spin–orbit coupling, a narrow gap in r²SCAN+rVV10 of a compound of Sb, Te, Hg or Tl can be too wide as well as too narrow.", "With spin–orbit coupling a gap in r²SCAN+rVV10 is usually too narrow, so it needn't be nearer the real one than the gap without."], "values": {"filled_shells": {"Tl 6s": {"electrons_per_atom": 1.9, "centre_eV": -4.93, "lower_mark_eV": -6.2, "upper_mark_eV": -1.1}, "Tl 6p": {"electrons_per_atom": 1.1, "centre_eV": null, "lower_mark_eV": null, "upper_mark_eV": -1.1}, "Pa 6d": {"electrons_per_atom": 2.9, "centre_eV": null, "lower_mark_eV": null, "upper_mark_eV": -0.7}, "Pa 5f": {"electrons_per_atom": 1.6, "centre_eV": -1.12, "lower_mark_eV": -2.9, "upper_mark_eV": -0.5}, "Ge 4s": {"electrons_per_atom": 1.9, "centre_eV": -6.96, "lower_mark_eV": -10.7, "upper_mark_eV": -0.8}, "Ge 4p": {"electrons_per_atom": 2.0, "centre_eV": null, "lower_mark_eV": null, "upper_mark_eV": -1.7}, "Te 5s": {"electrons_per_atom": 1.7, "centre_eV": -10.8, "lower_mark_eV": -11.8, "upper_mark_eV": -7.7}, "Te 5p": {"electrons_per_atom": 4.2, "centre_eV": -2.19, "lower_mark_eV": -5.0, "upper_mark_eV": -0.8}}, "shares_within_0.3_eV_of_the_valence_band_top_percent": {"Te 5p": 42, "Pa 5f": 29, "Tl 6s": 17, "Pa 6d": 4, "Te 5s": 2, "Ge 4p": 2, "Tl 6p": 1, "Ge 4s": 1, "the rest": 1}, "shares_within_0.3_eV_of_the_conduction_band_bottom_percent": {"Pa 5f": 88, "Ge 4p": 4, "Tl 6p": 3, "Te 5p": 3, "the rest": 1}, "shares_of_the_highest_filled_state_percent": {"Pa 5f": 43, "Te 5p": 37, "Tl 6s": 15, "Te 5s": 2, "Ge 4p": 2}, "shares_of_the_lowest_empty_state_percent": {"Pa 5f": 80, "Tl 6p": 10, "Ge 4p": 6, "Te 5p": 2, "Te 5s": 1, "the rest": 1}}, "structure": {"cell": {"a": 7.575, "b": 13.115, "c": 8.267, "beta": 107.74}, "sites": [["Tl", "2a", 0, 0, 0], ["Tl", "4g", 0, 0.3343, 0], ["Pa", "2d", 0, 0.5, 0.5], ["Ge", "4h", 0, 0.1674, 0.5], ["Te", "4i", 0.2368, 0, 0.708], ["Te", "8j", 0.2351, 0.3335, 0.7065]], "relaxed_in": "r²SCAN+rVV10", "starting_structure": "a calculated one from the Alexandria database"}, "ground_state": {"method": "r²SCAN+rVV10", "program": "our DFT code", "energy_above_hull_meV_per_atom": 12, "magnetic_order": "none"}, "notes_on_the_results": {"notes": ["Part of Tl 6p lies far down, among the s bands, which pull its lower mark down to −11.0 eV, and can pull its centre too, which comes out at −3.85 eV, so neither is given as a value.", "Part of Pa 6d lies far down, among the s bands, which pull its lower mark down to −10.7 eV, and can pull its centre too, which comes out at −3.33 eV, so neither is given as a value.", "Part of Ge 4p lies far down, among the s bands, which pull its lower mark down to −9.9 eV, and can pull its centre too, which comes out at −3.64 eV, so neither is given as a value.", "Energies are from the valence-band top, and states are counted down to −12 eV, or −17 for Tl 6s, Tl 6p, Pa 6d, Ge 4s, Ge 4p, Te 5s and Te 5p. A shell may have gaps between its marks, so its centre is a mean and needn't be a level. Weight in a distant band can pull a mark far out, and the centre too."]}, "run_times": {"this_property": ["Our DFT code, r²SCAN+rVV10 single point with density of states (12 atoms, 100 k-points, 567-point k-mesh for the density of states): 48 s on 16 vCPUs (AMD EPYC)."]}}